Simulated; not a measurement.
{"material": "a (001) superlattice of rutile TiO₂ and SiO₂, with 2 and 2 planes of cations in turn, stress-free", "wanted": "its permittivity, soft modes and gap, as a capacitor's dielectric", "series": ["a (001) superlattice of rutile TiO₂ and another oxide, with 2 and 2 planes of cations in turn, stress-free: that oxide changes", "a (hkl) superlattice of rutile TiO₂ and SiO₂, with 2 and 2 planes of cations in turn, stress-free: the layers' plane changes", "a (001) superlattice of rutile TiO₂ and SiO₂, stress-free: the number of planes of each changes"], "method": "Plane-wave PAW DFT in VASP 6.6.1 (a patched build, r10), at 0 K and without spin, in a neutral periodic cell, Ti₂Si₂O₈. It has a cutoff of 600 eV, mostly the GW potentials, a correction for Pulay stress, and 24 k-points, moved a quarter of a step off Γ. The learned potential PET-MAD searched for distortions from 34 shaken starts, and PBEsol relaxed its lowest minimum. Each functional relaxed the atoms and the lattice itself, and went on downhill wherever a vibration at Γ was unstable, alone or with a strain, whose stiffness was taken from the learned potential. So only distortions with this cell's period were tried. Force constants are by central differences: along all 33 directions in PBEsol, and along the soft and polar ones (9 in r²SCAN+rVV10 and 9 in the LDA) in the others, with PBEsol's between the rest. Optical permittivities and Born charges are by perturbation theory, which VASP doesn't have for meta-GGAs. So each permittivity that is labelled r²SCAN+rVV10 has that functional's structure and forces, but PBEsol's optical part and Born charges on that structure. For fields of 1 MV/cm, the atoms are relaxed at fixed strain under the field's forces on their zero-field Born charges, with the symmetry that the field leaves. Gaps are on a finer mesh through Γ. A hybrid's is for the r²SCAN+rVV10 structure, as PBEsol's gap there plus the hybrid's change from it on a coarse mesh. The dielectric-dependent hybrid is PBE0 with its share of exact exchange set to 1 over PBEsol's mean optical permittivity there.", "definitions": "Permittivities are relative and at fixed strain, for one domain with classical ions at 0 K, and have no part from moving walls, hopping defects or carriers. a, b and c are the conventional axes of the ideal rutile structure, as this cell deforms them. Where it shears them, values along a, b and c are along the three perpendicular directions that lie nearest to them. A mean is a third of the trace. A numerical range is for every force constant being 0.1 eV/Å² stiffer or softer, and a permittivity is given as over a value where a direction that carries a dipole is too flat to resolve. The permittivity between two fields is the change in electric displacement over the change in field, each applied to the relaxed cell. An axis's soft mode is the lowest transverse vibration that gives at least a tenth of the ions' permittivity along it, or else the one that gives most. Where several give about a tenth, a slight change in the forces can change which that is. A negative frequency is an imaginary one. A polar distortion is one that allows a polarisation which the ions on their ideal sites wouldn't, and may be only a dopant's off-centring. Shifts are from the nearest ideal sites, less the anions' mean shift. Their polarisation has no part from the electrons, and includes that of the atoms that move around a dopant or vacancy, which isn't ferroelectricity. Space groups hold within 0.012 Å, and coordinations are Hoppe's effective ones. A cell's framework is the bonds of the cations on Ti's sites, up to 1.3 times each one's mean length. The cell counts as its phase while it keeps most of the ideal framework's bonds, gains few others, and keeps roughly its shape, so it may be tilted, distorted, or rebuilt around a dopant.", "known_errors": ["Against measurements, where the first method is judged by marks that were set beforehand. In these checks alone, a cell with any polar distortion counts as having a 1/ε of 0, since none of the measured crystals is ferroelectric.", "1/ε of rutile, anatase, SnO₂ and GeO₂ at room temperature, in r²SCAN+rVV10, PBEsol and the LDA: 7 values are off by a mean 27%, 31% and 21%, or with signs −23%, −31% and −19% (mark 20%). That misses.", "1/ε of rutile, titanates and BaZrO₃ under 50 K, in r²SCAN+rVV10, PBEsol and the LDA: 6 values are off by a mean 32%, 49% and 31%, or with signs −27%, −49% and −2.7% (mark 20%). That misses.", "1/ε between undoped oxides or their axes, in r²SCAN+rVV10, PBEsol and the LDA: 20 changes are off by 23%, 24% and 26% of their mean size (mark 50%); the sign is right in 20, 20 and 20 of 20 (mark 80%). That passes. Scored again afterwards, with each polar cell's own permittivity: 20 changes are off by 24%, 26% and 26% of their mean size; the sign is right in 20, 19 and 20 of 20.", "SrTiO₃'s permittivity between ±1 MV/cm at room temperature, from a fit that is probably extrapolated, and which of two directions in rutile a field lowers more, in r²SCAN+rVV10, PBEsol and the LDA: 1 value is off by 39%, 54% and 17%, or with signs 39%, 54% and 17% (mark 30%); the sign is right in 1, 1 and 1 of 1 (mark 100%). That misses.", "Undoped oxides' soft modes at room temperature, in r²SCAN+rVV10, PBEsol and the LDA: 11 values are off by a mean 17%, 27% and 15%, or with signs −14%, −27% and −9% (mark 15%). That misses.", "Undoped oxides' lattice constants at room temperature, in r²SCAN+rVV10, PBEsol and the LDA: 12 values are off by a mean 0.2%, 0.3% and 1.2%, or with signs −0.2%, −0.3% and −1.2% (mark 0.5%). That passes.", "Undoped oxides' optical permittivity, which for the first method is PBEsol's on its structure, in r²SCAN+rVV10, PBEsol and the LDA: 7 values are off by a mean 15%, 16% and 15%, or with signs 15%, 16% and 15% (mark 10%). That misses.", "Undoped oxides' gaps, mostly optical ones, in HSE06, the dielectric-dependent hybrid, r²SCAN+rVV10, PBEsol and the LDA: 18 values are off by a mean 8%, 6%, 29%, 42% and 40%, or with signs −2.6%, 3.0%, −29%, −42% and −40% (mark 10%); 11 changes are off by 38%, 20%, 38%, 48% and 43% of their mean size (mark 50%); the sign is right in 10, 11, 10, 9 and 10 of 11 (mark 80%). That passes.", "No superlattice has a check against measurements.", "Undoped rutile TiO₂ is much too soft here. Its permittivity in r²SCAN+rVV10 is about 270 along a and 440 along c, against a measured 90 and 167 at room temperature, and 115 and 251 at 4 K (Samara and Peercy). So it probably turns polar too readily with strain or dopants. In PBEsol even the stress-free crystal distorts, by its vibration at (½, ½, ¼), which the real one doesn't.", "A ferroelectric cell's permittivity is that of one frozen domain. So a dopant or strain that makes it more polar can lower it here, and yet raise it at room temperature, by bringing the Curie point nearer. No such permittivity has a check against measurements.", "A finer k-mesh moved a soft mode's force constant by up to 0.1 eV/Å² in rutile, anatase and SrTiO₃, which is about 3% of a permittivity of 100, and 30% of one of 1,000. Equivalent axes can differ by as much. Four cases were repeated whole on finer meshes, which moved their gaps by under 1%.", "In the first 63 repeats in Quantum ESPRESSO, with other potentials, PBEsol's 1/ε differed by a median 3%. Soft crystals differed more: KTaO₃'s permittivity was about 330 here and 2,500 there, and BaO's 109 and 75.", "The learned potential slightly favours polar forms. Of the first 135 cells that were searched again from another seed, two ended lower, by 1 and 4 meV per formula unit. "], "doubts": ["Some of these results are doubtful; see the notes after them."], "static_permittivity_normal_to_the_layers": {"r²SCAN+rVV10": 26.1, "PBEsol": 27.2, "LDA": 26.2}, "static_permittivity_along_a_b_c": {"r²SCAN+rVV10": [234, 234, 26.1], "PBEsol": [356, 433, 27.1], "LDA": [1000, 1000, 26.2]}, "mean_static_permittivity": {"r²SCAN+rVV10": 165, "PBEsol": 272, "LDA": 680}, "optical_permittivity_along_a_b_c": {"PBEsol on the r²SCAN+rVV10 structure": [5.66, 5.66, 6.32], "PBEsol": [5.6, 5.62, 6.3], "LDA": [5.66, 5.66, 6.29]}, "normal to the layers": {"static_permittivity's_numerical_range": {"r²SCAN+rVV10": [25.9, 26.2], "PBEsol": [26.9, 27.5], "LDA": [26.1, 26.3]}, "permittivity_between_fields_of_±1_MV_per_cm": {"r²SCAN+rVV10": 26.0, "PBEsol": 27.2, "LDA": 26.2}, "polarisation_gained_in_each_field_uC_per_cm2": {"r²SCAN+rVV10": [2.22, 2.22], "PBEsol": [2.32, 2.32], "LDA": [2.23, 2.23]}, "energy_stored_in_each_field_J_per_cm3": {"r²SCAN+rVV10": [1.11, 1.11], "PBEsol": [1.16, 1.16], "LDA": [1.11, 1.11]}}, "soft_mode_along_a_b_c_per_cm": {"r²SCAN+rVV10": [68, 68, 391], "PBEsol": [53, 48, 377], "LDA": [31, 31, 391]}, "its_share_of_the_ions'_permittivity": {"r²SCAN+rVV10": [0.94, 0.94, 0.88], "PBEsol": [0.96, 0.97, 0.8], "LDA": [0.99, 0.99, 0.87]}, "the_cell's_lowest_and_highest_optical_vibration_per_cm": {"PBEsol": [48, 856]}, "gap_eV": {"r²SCAN+rVV10": 2.02, "PBEsol": 1.6, "LDA": 1.52, "HSE06": 3.35, "dielectric-dependent hybrid": 3.3}, "dielectric-dependent_hybrid's_share_of_exact_exchange": 0.17, "space_group": {"r²SCAN+rVV10": "P-42_1m", "PBEsol": "P2_1, with a polar distortion", "LDA": "P-42_1m"}, "a_b_c_A": {"r²SCAN+rVV10": [4.359, 4.359, 2.843], "PBEsol": [4.372, 4.371, 2.846], "LDA": [4.336, 4.336, 2.829]}, "angles_deg": {"r²SCAN+rVV10": [90.0, 90.0, 90.0], "PBEsol": [90.0, 90.0, 90.0], "LDA": [90.0, 90.0, 90.0]}, "volume_per_formula_unit_A3": {"r²SCAN+rVV10": 27.01, "PBEsol": 27.2, "LDA": 26.59}, "mean_polar_shift_of_Ti_along_a_b_c_A": {"r²SCAN+rVV10": [0.0, 0.0, 0.0], "PBEsol": [0.046, 0.0, 0.0], "LDA": [0.0, 0.0, 0.0]}, "polarisation_of_the_ions'_shifts_by_formal_charges_uC_per_cm2": {"r²SCAN+rVV10": 0.0, "PBEsol": 6.3, "LDA": 0.0}, "saddles_that_it_left": {"PBEsol": ["P-42_1m, with a vibration of 34i per cm, for a gain of 0.04 meV per formula unit"]}, "what_explains_them_in_r²SCAN+rVV10": {"by_element": {"Ti": {"mean_bond_A": 1.94, "shortest_bond_A": 1.932, "coordination": 6.0, "largest_shift_A": 0.02, "mean_PBEsol_born_charge_along_a_b_c_e": [6.11, 6.11, 6.16]}, "Si": {"mean_bond_A": 1.794, "shortest_bond_A": 1.766, "coordination": 5.9, "largest_shift_A": 0.05, "mean_PBEsol_born_charge_along_a_b_c_e": [4.04, 4.04, 5.13]}, "O": {"largest_shift_A": 0.14, "mean_PBEsol_born_charge_along_a_b_c_e": [-2.54, -2.54, -2.82]}}, "framework's_bonds": {"ideal": 24, "lost": 0, "new": 0}, "valence_edge": {"over_the_mean_potential_at_the_oxygen_cores_eV": 123.21, "elements'_shares": {"O": 0.99}}, "conduction_edge": {"over_the_mean_potential_at_the_oxygen_cores_eV": 125.22, "elements'_shares": {"Ti": 0.89, "O": 0.07}}}, "changes": {"from": "rutile TiO₂, stress-free", "1000 over the mean static permittivity": {"r²SCAN+rVV10": 3.0, "PBEsol": 1.6, "LDA": -2.6, "methods_agree_on_the_sign": "no"}, "the gap, in eV": {"r²SCAN+rVV10": -0.19, "PBEsol": -0.27, "LDA": -0.32, "HSE06": -0.05, "dielectric-dependent hybrid": 0.3, "methods_agree_on_the_sign": "no"}}, "r²SCAN+rVV10_structure": {"cell_A": [[4.359, 0.0, 0.0], [0.0, 4.359, 0.0], [0.0, 0.0, 5.686]], "fractional_positions": {"Ti": "0.0000 0.0000 0.9958; 0.5000 0.5000 0.2542", "Si": "0.0000 0.0000 0.5086; 0.5000 0.5000 0.7414", "O": "0.3129 0.3129 0.9766; 0.6871 0.6871 0.9766; 0.1871 0.8129 0.2734; 0.8129 0.1871 0.2734; 0.2988 0.2988 0.5155; 0.7012 0.7012 0.5155; 0.2012 0.7988 0.7345; 0.7988 0.2012 0.7345"}}, "notes_on_the_results": {"doubts": ["The cell has a polar distortion in PBEsol but not in r²SCAN+rVV10 and the LDA, so their static permittivities lie on opposite sides of a polar instability.", "In PBEsol the cell is polar, so its permittivity may be a frozen ferroelectric's, and far from that at room temperature."]}, "run_times": ["a search with the learned potential PET-MAD (12 atoms): 51 s on 16 vCPUs (AMD EPYC).", "PBEsol relaxation in VASP, 3 runs (12 atoms): 37 to 192 s each on 16 vCPUs (AMD EPYC, Intel Xeon).", "PBEsol forces on displaced atoms in VASP, 3 runs (12 atoms): 360 to 453 s each on 16 vCPUs (AMD EPYC, Intel Xeon).", "r²SCAN+rVV10 relaxation in VASP (12 atoms): 325 s on 16 vCPUs (Intel Xeon).", "PBEsol permittivity and Born charges by perturbation theory in VASP, 2 runs (12 atoms): 185 to 189 s each on 16 vCPUs (AMD EPYC).", "r²SCAN+rVV10 forces on displaced atoms in VASP (12 atoms): 284 s on 16 vCPUs (AMD EPYC).", "r²SCAN+rVV10 relaxation under constant forces in VASP (12 atoms): 240 s on 16 vCPUs (AMD EPYC).", "r²SCAN+rVV10 levels on a fine mesh in VASP (12 atoms): 300 s on 16 vCPUs (AMD EPYC).", "PBEsol relaxation under constant forces in VASP (12 atoms): 102 s on 16 vCPUs (AMD EPYC).", "PBEsol levels on a fine mesh in VASP, 2 runs (12 atoms): 70 to 77 s each on 16 vCPUs (Intel Xeon).", "LDA relaxation in VASP (12 atoms): 122 s on 16 vCPUs (AMD EPYC).", "LDA forces on displaced atoms in VASP (12 atoms): 84 s on 16 vCPUs (Intel Xeon).", "LDA permittivity and Born charges by perturbation theory in VASP (12 atoms): 149 s on 16 vCPUs (AMD EPYC).", "LDA relaxation under constant forces in VASP (12 atoms): 46 s on 16 vCPUs (AMD EPYC).", "LDA levels on a fine mesh in VASP (12 atoms): 124 s on 16 vCPUs (AMD EPYC).", "HSE06 single point in VASP (12 atoms): 224 s on 32 vCPUs (AMD EPYC).", "dielectric-dependent hybrid single point in VASP (12 atoms): 197 s on 32 vCPUs (AMD EPYC)."]}